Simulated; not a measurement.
{"formula": "LaAsSe", "space_group": "I4/mmm", "property": "Bader charges", "method": {"name": "r²SCAN+rVV10, with Bader's analysis of the density", "program": "our DFT code", "known_error": "In our tests on over 100 crystals, our DFT code's and VASP's mean charges of an element differed by 0.01 e in the median, and by about 0.3 e at most, in perchlorates, where our DFT code's match a calculation with all the electrons."}, "notes": ["A Bader charge is not an oxidation state: in a salt it's usually smaller, and in an alloy it also counts how the atoms share the space.", "Our own script averages the atoms' charges, and gives any maximum of the density on a bond between two like atoms of a non-metal or metalloid to those atoms.", "Electrons between the atoms, as in an electride, count as an atom's unless the density has a maximum there."], "caution": "The crystal's structure or ground state is in some doubt; see the notes after the results.", "values": {"mean_charges_e": {"La": 1.75, "As": -0.55, "Se": -1.2}, "mean_basin_volumes_Å3": {"La": 20.6, "As": 25.4, "Se": 29.4}}, "structure": {"cell": {"a": 4.065, "c": 18.254}, "sites": [["La", "4e", 0, 0, 0.1401], ["As", "4c", 0, 0.5, 0], ["Se", "4e", 0, 0, 0.313]], "relaxed_in": "r²SCAN+rVV10", "starting_structure": "a calculated one from the Alexandria database"}, "ground_state": {"method": "r²SCAN+rVV10", "program": "our DFT code", "energy_above_hull_meV_per_atom": 64, "magnetic_order": "none"}, "notes_on_the_results": {"notes": ["The remaining notes are on the crystal's structure and ground state.", "The crystal lies 64 meV per atom above another structure of this formula, one built by analogy with a form of CeAsSe, in space group Pnma.", "The ground state's bands, in r²SCAN+rVV10, touch or overlap only slightly, and that functional can close a real gap."]}, "run_times": {"this_property": ["Our DFT code, r²SCAN+rVV10 single point with Bader charges (6 atoms, 576 k-points): 26 s on 4 vCPUs (Intel Xeon)."]}}